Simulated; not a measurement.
{"series": "decomposition of an adsorbed fragment, as the crystal changes (reaction: AsH* → As* + H*; face: (001)-2×1; cover of the other sites: none; site: neighbouring atoms of two dimers in one row, bridged)", "what_changes": "the crystal", "about": "These values are gathered from the members' own records, and the series may have further members that aren't given here. A pair of members is compared in the methods that have both. The methods disagree on it if two put it in opposite orders, each by more than any stated margin, and it's otherwise too close to tell if one is within that margin. Signs are counted likewise. A percentage is null where the mean size is within the margin. Agreement between methods doesn't show that they're right.", "quantities": [{"quantity": "the reaction energy, in eV", "methods_and_checks": ["Plane-wave PAW DFT on slabs in the DFT code, with no zero-point terms. A learned potential proposed the structures, r²SCAN+rVV10 converged them, and any other method is a single point on those. This sort of step missed our check against measurements. Against a barrier that we estimated from the measured lifetime of SiH₃ on Si(001) and an assumed prefactor, with zero-point terms added and the lowest of our mechanisms, r²SCAN+rVV10 was 0.34 eV too low (36% of its size). On the same structures the error was 0.34 eV (37%) in HSE06-D3(BJ), 0.53 eV (56%) in rev-vdW-DF2, 0.40 eV (43%) in RPBE. RPBE has no dispersion term, so can put a state that dispersion binds, as it does a large adsorbed molecule, far too high. The methods' agreement is therefore also counted without it."], "members": [{"member": "Ge, bridging neighbouring atoms of two dimers in one row (Ge and Ge)", "note": "Its own record lists a doubt.", "r²SCAN+rVV10": -0.37, "HSE06-D3(BJ)": -0.3, "rev-vdW-DF2": -0.26, "RPBE": -0.18}, {"member": "Si, bridging neighbouring atoms of two dimers in one row (Si and Si)", "note": "Its own record lists a doubt.", "r²SCAN+rVV10": -0.99, "HSE06-D3(BJ)": -0.99, "rev-vdW-DF2": -1.08, "RPBE": -1.01}], "agreement": {"margin": 0.03, "all methods but RPBE": {"on_each_member's_sign": {"agree": 2, "disagree": 0}, "on_each_pair's_order": {"agree": 1, "disagree": 0}}, "all methods": {"on_each_member's_sign": {"agree": 2, "disagree": 0}, "on_each_pair's_order": {"agree": 1, "disagree": 0}}, "HSE06-D3(BJ) against r²SCAN+rVV10": {"on_each_member's_sign": {"agree": 2, "disagree": 0}, "on_each_pair's_order": {"agree": 1, "disagree": 0}, "mean_difference": 0.035, "mean_absolute_difference_as_percent_of_the_mean_size": 5.1, "mean_absolute_difference_in_changes_between_members_as_percent_of_their_mean_size": 11.3}, "rev-vdW-DF2 against r²SCAN+rVV10": {"on_each_member's_sign": {"agree": 2, "disagree": 0}, "on_each_pair's_order": {"agree": 1, "disagree": 0}, "mean_difference": 0.01, "mean_absolute_difference_as_percent_of_the_mean_size": 14.7, "mean_absolute_difference_in_changes_between_members_as_percent_of_their_mean_size": 32.3}, "RPBE against r²SCAN+rVV10": {"on_each_member's_sign": {"agree": 2, "disagree": 0}, "on_each_pair's_order": {"agree": 1, "disagree": 0}, "mean_difference": 0.085, "mean_absolute_difference_as_percent_of_the_mean_size": 15.4, "mean_absolute_difference_in_changes_between_members_as_percent_of_their_mean_size": 33.9}}}]}